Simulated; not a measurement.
{"formula": "Tl2FeCl4", "space_group": "P2_1", "property": "band gap", "method": {"name": "HSE06, without phonons or spin–orbit coupling, but for the values that name the coupling", "program": "dft", "known_error": "In our tests on 44 magnetic insulators of 3d metals, HSE06 missed the measured gap, mostly an edge of absorption, by 0.7 eV on average, and was usually too wide."}, "notes": ["HSE06's band edges were sought on its k-mesh, at points where the ground state's bands lie at or near their edges, and where its own levels pointed to a narrower gap. So a place that symmetry doesn't fix is usually taken from those bands, and is only rough.", "Excitations within a partly filled d shell can absorb light far below this gap.", "That is with the moments along c, and is only an estimate, since a magnet's band edges may be other states in the two methods.", "Coordinates of k are in the reciprocal axes of the conventional cell.", "The remaining notes are on the crystal's structure and ground state.", "r²SCAN+U+rVV10 can choose the wrong magnetic order, or give one to a crystal that really has none.", "With a U, an order of the d orbitals can distort a crystal far more than it really does."], "values": {"band_gap_eV": 3.48, "gap_type": "direct", "valence_top_at": "near k = (0.46, 0.37, 0.07)", "conduction_bottom_at": "near k = (0.46, 0.37, 0.07)", "least_direct_gap_eV": 3.48, "band_gap_with_spin_orbit_eV": 3.33, "sizes_of_the_largest_moments_within_atomic_spheres_μB": {"Fe": 3.47}}, "structure": {"cell": {"a": 6.639, "b": 6.972, "c": 9.159, "beta": 110.85}, "sites": [["Tl", "2a", 0.1829, 0, 0.0286], ["Tl", "2a", 0.3033, 0.9979, 0.5846], ["Fe", "2a", 0.2086, 0.4884, 0.7811], ["Cl", "2a", 0.0182, 0.2512, 0.2873], ["Cl", "2a", 0.0344, 0.7369, 0.2882], ["Cl", "2a", 0.3768, 0.4577, 0.0496], ["Cl", "2a", 0.4368, 0.5056, 0.6449]], "relaxed_in": "r²SCAN+U+rVV10 (U = 2.5 eV on Fe)", "starting_structure": "a calculated one from the Alexandria database"}, "ground_state": {"method": "r²SCAN+U+rVV10", "program": "dft", "energy_above_hull_meV_per_atom": 51, "band_gap_eV": 2.86, "band_gap_with_spin_orbit_eV": 2.71, "magnetic_order": "antiferromagnetic"}, "notes_on_the_results": {"notes": ["The valence bands are as high at the zone-boundary point k = (0.5, 0.5, 0), to within 0.01 eV.", "The gap with spin–orbit coupling is HSE06's, less the 0.15 eV that the coupling takes from the gap in r²SCAN+U+rVV10 on this structure.", "The remaining notes are on the crystal's structure and ground state.", "The crystal's relaxation began in space group P2_1/m with 14 atoms in the primitive cell, and didn't keep that symmetry."]}, "run_times": {"this_property": ["HSE06 single point with band energies (14 atoms, 24 k-points, bands at 6 k-points, spin-polarised): 85 s on 16 vCPUs (AMD EPYC)."]}}